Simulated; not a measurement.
{"formula": "C4H8N10O6", "space_group": "P2_1/c", "property": "electric field gradients and quadrupole couplings", "method": {"name": "r²SCAN+rVV10", "program": "dft", "known_error": "In our tests on 74 crystals, 83 quadrupole couplings of various elements lay typically 10% from the measured ones, and within 25% four times in five, though small ones can be far off."}, "notes": ["The gradients are for atoms at rest. Vzz is the tensor's principal value of largest size. A coupling is the size of eQVzz/h, for the isotope's tabulated quadrupole moment Q (Stone, IAEA, INDC(NDS)-0833, 2021). A site's number counts its element's sites in the structure's order.", "Our tests had no ²H, and no ¹⁴N in a molecule. Where water or a CH₃, NH₃ or NH₄ group turns, a measured coupling is an average, and can be far smaller.", "The remaining notes are on the crystal's structure and ground state.", "In a crystal of molecules, the gap in r²SCAN+rVV10 was typically 35 to 45% narrower than by G₀W₀ in our tests."], "caution": "Some of these results are doubtful; see the notes after them.", "structure": {"cell": {"a": 5.011, "b": 17.902, "c": 6.25, "beta": 114.84}, "sites": [["C", "4e", 0.0698, 0.0331, 0.0632], ["C", "4e", 0.4097, 0.1088, 0.2904], ["H", "4e", 0.0975, 0.1986, 0.2025], ["H", "4e", 0.0607, 0.091, 0.6062], ["H", "4e", 0.3621, 0.1232, 0.7759], ["H", "4e", 0.5166, 0.5053, 0.755], ["O", "4e", 0.045, 0.7143, 0.8146], ["O", "4e", 0.2693, 0.0783, 0.6917], ["O", "4e", 0.4942, 0.7455, 0.0481], ["N", "4e", 0.0653, 0.5968, 0.4537], ["N", "4e", 0.1489, 0.1436, 0.187], ["N", "4e", 0.2928, 0.6993, -0.0271], ["N", "4e", 0.3217, 0.6292, 0.0527], ["N", "4e", 0.3605, 0.0376, 0.211]], "relaxed_in": "r²SCAN+rVV10", "starting_structure": "a measured one from the Crystallography Open Database"}, "values": {"sites": {"C1": {"Vzz_1e21_V_per_m2": -1.55, "asymmetry": 0.28}, "C2": {"Vzz_1e21_V_per_m2": -1.07, "asymmetry": 0.83}, "H1": {"Vzz_1e21_V_per_m2": 2.59, "asymmetry": 0.16, "isotope": "2H", "quadrupole_coupling_size_MHz": 0.179, "highest_NQR_line_MHz": 0.141}, "H2": {"Vzz_1e21_V_per_m2": 3.43, "asymmetry": 0.14, "isotope": "2H", "quadrupole_coupling_size_MHz": 0.237, "highest_NQR_line_MHz": 0.186}, "H3": {"Vzz_1e21_V_per_m2": 4.21, "asymmetry": 0.09, "isotope": "2H", "quadrupole_coupling_size_MHz": 0.291, "highest_NQR_line_MHz": 0.225}, "H4": {"Vzz_1e21_V_per_m2": 2.2, "asymmetry": 0.22, "isotope": "2H", "quadrupole_coupling_size_MHz": 0.152, "highest_NQR_line_MHz": 0.122}, "O1": {"Vzz_1e21_V_per_m2": 21.4, "asymmetry": 0.83, "isotope": "17O", "quadrupole_coupling_size_MHz": 13.3, "highest_NQR_line_MHz": 3.61}, "O2": {"Vzz_1e21_V_per_m2": -15.1, "asymmetry": 0.76, "isotope": "17O", "quadrupole_coupling_size_MHz": 9.36, "highest_NQR_line_MHz": 2.58}, "O3": {"Vzz_1e21_V_per_m2": -20.7, "asymmetry": 0.98, "isotope": "17O", "quadrupole_coupling_size_MHz": 12.8, "highest_NQR_line_MHz": 3.41}, "N1": {"Vzz_1e21_V_per_m2": -8.78, "asymmetry": 0.74, "Vzz_axis": "at 36° to its shortest bond (to C)", "isotope": "14N", "quadrupole_coupling_size_MHz": 4.34, "highest_NQR_line_MHz": 4.06}, "N2": {"Vzz_1e21_V_per_m2": 6.72, "asymmetry": 0.79, "Vzz_axis": "at 82° to the line to its nearest atom, an H", "isotope": "14N", "quadrupole_coupling_size_MHz": 3.32, "highest_NQR_line_MHz": 3.15}, "N3": {"Vzz_1e21_V_per_m2": -0.93, "asymmetry": 0.75, "Vzz_axis": "at 88° to its shortest bond (to O)", "isotope": "14N", "quadrupole_coupling_size_MHz": 0.458, "highest_NQR_line_MHz": 0.429}, "N4": {"Vzz_1e21_V_per_m2": 9.85, "asymmetry": 0.08, "Vzz_axis": "at 21° to its shortest bond (to N)", "isotope": "14N", "quadrupole_coupling_size_MHz": 4.87, "highest_NQR_line_MHz": 3.75}, "N5": {"Vzz_1e21_V_per_m2": -5.05, "asymmetry": 0.76, "Vzz_axis": "at 90° to the line to its nearest atom, an H", "isotope": "14N", "quadrupole_coupling_size_MHz": 2.5, "highest_NQR_line_MHz": 2.35}}}, "ground_state": {"method": "r²SCAN+rVV10", "program": "dft", "energy_above_hull_meV_per_atom": 386, "magnetic_order": "none"}, "notes_on_the_results": {"notes": ["By Löwdin's projections, N1's p orbital along the axis of Vzz holds 1.54 electrons, and the two across it 1.11 each on average; N2's p orbital along the axis of Vzz holds 1.06 electrons, and the two across it 1.40 each on average; N4's p orbital along the axis of Vzz holds 0.98 electrons, and the two across it 1.46 each on average. These counts move charge from anions to cations, so they compare only between sites with like neighbours, and to about 0.03 electron. In our tests such counts followed large changes of a gradient, but not always those of about 10%.", "Where the asymmetry is near 1, Vzz's sign and axis say little.", "The remaining notes are on the crystal's structure and ground state.", "Its volume ends 7% smaller than in the measured structure from which it began. The calculation leaves out thermal and zero-point expansion."]}, "run_times": {"this_property": ["r²SCAN+rVV10 single point with electric field gradients (56 atoms, 84 k-points): 50 s on 16 vCPUs (Intel Xeon).", "r²SCAN+rVV10 single point (56 atoms, 84 k-points): 68 s on 16 vCPUs (Intel Xeon).", "Together these used 31 vCPU-minutes."]}}